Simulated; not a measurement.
{"formula": "Ni4AuIn", "space_group": "F-43m", "property": "optical response and colour of a metal", "method": {"name": "r²SCAN", "program": "dft", "known_error": "In our tests on 21 metals, its reflectance near 633 nm missed the measured one by 4 percentage points in the median, but by 19 to 28 in copper, TiN and AuAl₂, and in an earlier test by 38 in VN."}, "notes": ["The spectrum is that of independent particles, without local fields or spin–orbit coupling. The free electrons' damping isn't calculated, but taken as 0.1 eV. The transitions between bands are smeared by 0.1 eV, and their lifetimes, which would smooth peaks and dips, are left out.", "A reflectance is a flat surface's at normal incidence, and the colour is that of its mirror reflection in daylight. They and ε are means over polarisations. The film is free-standing and has that mean ε, and the sunlight is AM1.5G. The sphere is far smaller than the wavelength, and a value for a range is a mean over photon energy. The dip is the lowest clear local minimum from 390 to 750 nm, and its place is only rough.", "These are the figures of the magnetic order that is given, and can change much with that order. The plasma energy and colour can be far off if the moments are false.", "The lowest plasmon is taken as the first energy at which ε₁ rises through zero with an ε₂ under 2, or under 5 if that zero is sharp."], "caution": "The crystal's structure or ground state is in some doubt; see the notes after the results.", "structure": {"cell": {"a": 6.797}, "sites": [["Ni", "16e", 0.6252, 0.6252, 0.6252], ["Au", "4a", 0, 0, 0], ["In", "4c", 0.25, 0.25, 0.25]], "relaxed_in": "r²SCAN", "starting_structure": "a calculated one from the Alexandria database"}, "values": {"unscreened_plasma_energy_of_free_electrons_eV": 5.23, "lowest_plasmon_eV": null, "interband_onset_eV": null, "reflectance_percent": {"450 nm": 52, "550 nm": 63, "633 nm": 65, "650 nm": 65}, "permittivity_at_633_nm": {"ε1": -10, "ε2": 17}, "dip_in_reflectance": {"wavelength_nm": 400, "reflectance_percent": 40}, "interband_ε2": {"0.5 eV": 79, "0.75 eV": 41, "1 eV": 33, "1.25 eV": 29, "1.5 eV": 25, "2 eV": 16, "3 eV": 7.9, "5 eV": 5.0}, "plasmonic_quality_−ε1/ε2_at_633_nm": 0.59, "colour_CIELAB": {"L*": 83, "a*": -1, "b*": 9, "C*": 10}, "sunlight_absorbed_by_an_opaque_piece_percent": 33, "daylight_through_a_10_nm_film_percent": 29, "absorption_of_a_small_sphere_in_water_um2_per_um3": {"400 to 700 nm": 23, "700 to 1350 nm": 4.4}, "mean_interband_ε2_from_800_to_2500_nm": 37}, "ground_state": {"method": "r²SCAN", "program": "dft", "energy_above_hull_meV_per_atom": 112, "magnetic_order": "ferromagnetic"}, "notes_on_the_results": {"notes": ["The mean ε₁ first rises through zero at 3.16 eV, but with an ε₂ of 9.0 that is too damped to count as a plasmon. The mean ε has no plasmon up to 24 eV.", "Up to 8 eV, the mean ε₂ of the transitions between bands has local peaks of 10 at 3.9 eV and 6.6 at 6.4 eV. It is already over 1 at 0.3 eV, the lowest energy that is looked at, so no onset is given.", "Between 0.5 and 5 eV, a small sphere of it in water absorbs with its most prominent peak at 4.93 eV, where its cross-section for each volume is 92 μm² per μm³ and ε is −1.7 + 5.1i. The sphere's plasmon needs ε₁ near −3.5 and a small ε₂.", "The remaining notes are on the crystal's structure and ground state.", "DFT often gives a metal weak moments that the real one lacks, so this one's may not be real."]}, "run_times": {"this_property": ["r²SCAN single point with independent-particle optics (6 atoms, 10×10×10 k-mesh, 100 bands, k·p interpolation between the k-points, spin-polarised): 89 s on 4 vCPUs (AMD EPYC)."]}}